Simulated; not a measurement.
{"conductor": "W (bcc)", "boundary": "Σ73 (11 -3 4)[11-2] symmetric tilt boundary", "disorientation_deg": 48.9, "series": ["The resistance of grain boundaries in W (bcc): symmetric tilt about [11-2]", "The resistance of the Σ73 (11 -3 4)[11-2] symmetric tilt boundary in cubic conductors"], "method": "Landauer transmission at zero bias between two semi-infinite perfect crystals, from plane-wave PAW DFT in our DFT code, in r²SCAN, PBEsol, LAK (the meta-GGA of Lebeda, Aschebrock and Kümmel) and PBEsol+SOC (with spin–orbit coupling), all on one structure. The junction's potential comes from a slab of 184 atoms, with about 15 Å or more of each crystal, k-points that span 38 Å or more, a Gaussian smearing of 0.1 eV and no search for lower electronic states. Each crystal's potential comes from a bulk run of its own. The plane waves fade out smoothly around 330 eV in r²SCAN, 330 eV in PBEsol, 570 eV in LAK and 330 eV in PBEsol+SOC. The conductance per area, G, is averaged over the electrons' energies at 300 K, with the atoms at rest, and is summed over 519 inequivalent k-points in r²SCAN, which the program refined. With G₁ and G₂ the perfect crystals' ballistic conductances, the specific resistance is 1/G − (1/G₁ + 1/G₂)/2, a formula that takes the arriving electrons' directions to be randomised. 1 fΩ m² is 10⁻¹⁵ Ω m². In r²SCAN, PBEsol, LAK and PBEsol+SOC we left out the program's second self-consistent run, at 300 K and on refined k-points.", "structure_found_by": "The clean boundary is flat, ordered and at 0 K. 4,345 trials on interatomic potentials, ranked by the learned potential PET-MAD, proposed its forms. r²SCAN relaxed the best in a periodic bicrystal, whose boundaries are about 13 Å apart, and this is the lowest that ended soundly, or the simplest that ties with it. It was then set between two perfect crystals at r²SCAN's lattice, which were held at the offset of that bicrystal's grains, and r²SCAN relaxed the 19 Å between them again, in a slab with about 7 Å or more of each.", "tests": "On 15 ordered grain boundaries in 11 conductors, 25 Å of each crystal in the slab changed the resistance by at most 0.5%. Relaxing a region about 10 Å thicker around each of those boundaries changed its resistance by at most 2%. As a second code, SIESTA with TBtrans repeated 200 of our smaller ordered boundaries in PBEsol, on the same structures and by the same formula. Of those, 95 had a guest, and 183 were drawn at random. It gave no result on 2 more. Our DFT code's whole resistance differed from SIESTA's by a median 1.3%, and by at most 20%.", "lab_check": "This method missed its lab check. As a share of what measured polycrystals show for each boundary crossed, which is itself uncertain by up to twofold, the median resistance of clean coincidence boundaries was about 90% in Al, 20% in Cu and 20% in Ni. Against less certain measurements it was about 50% in Au and 80% in Mo. Aluminium's coherent twin resisted 9 times as much as in its one measurement, in each of two programs. Earlier studies by this method missed too, as real boundaries in bulk metals resisted more than the calculated ones.", "doubts": ["Some of these results are doubtful; see the notes after them."], "results": {"r²SCAN": {"specific_resistance_fOhm_m2": 1.56, "conductance_per_fOhm_m2": 0.3676, "perfect_crystal's_ballistic_conductance_per_fOhm_m2": 0.86, "percent_of_channels_reflected": 57.3, "program's_estimate_of_the_k_sum's_error_in_the_conductance_percent": 0.9}, "PBEsol": {"specific_resistance_fOhm_m2": 1.45, "conductance_per_fOhm_m2": 0.3987, "perfect_crystal's_ballistic_conductance_per_fOhm_m2": 0.941, "percent_of_channels_reflected": 57.6, "program's_estimate_of_the_k_sum's_error_in_the_conductance_percent": 0.7}, "LAK": {"specific_resistance_fOhm_m2": 1.73, "conductance_per_fOhm_m2": 0.3276, "perfect_crystal's_ballistic_conductance_per_fOhm_m2": 0.754, "percent_of_channels_reflected": 56.5, "program's_estimate_of_the_k_sum's_error_in_the_conductance_percent": 0.9}, "PBEsol+SOC": {"specific_resistance_fOhm_m2": 1.79, "conductance_per_fOhm_m2": 0.3288, "perfect_crystal's_ballistic_conductance_per_fOhm_m2": 0.801, "percent_of_channels_reflected": 58.9, "program's_estimate_of_the_k_sum's_error_in_the_conductance_percent": 0.8}}, "range_across_methods_as_percent_of_their_mean": 21.3, "resistivity_that_one_such_boundary_across_a_line_every_10_nm_would_add_uOhm_cm": {"r²SCAN": 15.6, "PBEsol": 14.5, "LAK": 17.3, "PBEsol+SOC": 17.9}, "copper_calculated_likewise": {"boundary": "Σ5 (210)[001] symmetric tilt boundary", "specific_resistance_fOhm_m2": {"r²SCAN": 0.142, "PBEsol": 0.14, "LAK": 0.146}, "this_boundary's_over_that": {"r²SCAN": 11, "PBEsol": 10, "LAK": 12}}, "the_boundary": {"about": "In r²SCAN, for the clean boundary in the periodic bicrystal. A bond joins atoms within 3.83 Å. An atom is disturbed if its neighbours lie, as a root mean square, over a tenth of the shortest bond from their places in either grain.", "lattice_constants_A": [3.169, 3.169, 3.169], "energy_J_m2": 2.759, "excess_volume_A3_per_A2": 0.31, "repeat's_area_A2": 60.7, "the_boundary's_plane_is": "a glide plane", "disturbed_atoms_per_nm2": 36.3, "net_bonds_missing_per_nm2": 13.2, "shortest_distances_A": {"bicrystal": {"W–W": 2.56}, "bulk": {"W–W": 2.74}}}, "its_electrons": {"method": "r²SCAN", "percent_reflected_at_0.15_eV_below_the_Fermi_level_at_it_and_0.15_eV_above": [57, 57, 59], "least_and_most_Bader_charge_e": {"between_the_crystals": {"W": [-0.1, 0.19]}, "in_the_lower_crystal": {"W": 0.01}}}, "structure": {"repeat_in_the_plane_A": [[7.7624, 0.0, 0.0], [2.5875, 7.8161, 0.0]], "lower_crystal": {"fills_the_heights_below_A": 3.565, "vectors_A": [[7.7624, 0.0, 0.0], [2.5875, 7.8161, 0.0], [-3.8812, -3.5333, 0.2623]], "atoms_A": [["W", 9.703, 7.629, 6.319]]}, "atoms_between_A": [["W", 4.528, 3.882, 3.689], ["W", 0.645, 0.347, 3.956], ["W", 7.117, 4.631, 4.212], ["W", 3.233, 1.098, 4.478], ["W", 1.94, 5.383, 4.741], ["W", 5.823, 1.847, 5.009], ["W", 4.53, 6.131, 5.268], ["W", 8.41, 2.599, 5.533], ["W", 7.118, 6.881, 5.795], ["W", 3.228, 3.341, 6.055], ["W", 9.699, 7.628, 6.324], ["W", 5.815, 4.093, 6.574], ["W", 1.935, 0.565, 6.849], ["W", 8.408, 4.848, 7.102], ["W", 4.522, 1.3, 7.367], ["W", 3.213, 5.595, 7.613], ["W", 7.114, 2.056, 7.895], ["W", 5.829, 6.351, 8.141], ["W", 1.948, 2.82, 8.429], ["W", 8.397, 7.081, 8.718], ["W", 4.509, 3.541, 8.905], ["W", 0.636, 0.061, 9.195], ["W", 7.121, 4.325, 9.422], ["W", 3.249, 0.773, 9.746], ["W", 1.929, 5.065, 10.024], ["W", 5.78, 1.463, 10.215], ["W", 4.543, 5.84, 10.36], ["W", 8.435, 2.377, 10.778], ["W", 7.118, 6.442, 11.324], ["W", 3.214, 3.086, 11.405], ["W", 9.693, 7.24, 11.581], ["W", 5.797, 3.715, 11.62], ["W", 1.97, 0.393, 12.012], ["W", 4.496, 0.995, 12.748], ["W", 7.047, 1.731, 12.884], ["W", 4.46, 5.639, 12.916], ["W", 1.909, 4.903, 13.052], ["W", 7.145, 4.301, 13.788], ["W", 3.21, 7.623, 14.18], ["W", 4.518, 3.332, 14.219], ["W", 8.389, 6.995, 14.395], ["W", 1.943, 2.534, 14.476], ["W", 5.848, 6.285, 15.022], ["W", 7.13, 1.932, 15.439], ["W", 3.192, 5.371, 15.585], ["W", 4.517, 1.157, 15.776], ["W", 8.424, 4.681, 16.054], ["W", 1.946, 0.416, 16.378], ["W", 5.811, 3.969, 16.605], ["W", 9.684, 7.449, 16.894], ["W", 3.222, 3.173, 17.082], ["W", 7.123, 6.728, 17.371], ["W", 8.416, 2.443, 17.658], ["W", 4.527, 5.964, 17.905], ["W", 5.801, 1.687, 18.187], ["W", 1.935, 5.208, 18.433], ["W", 3.233, 0.94, 18.697], ["W", 7.11, 4.473, 18.951], ["W", 0.64, 0.185, 19.226], ["W", 4.524, 3.72, 19.476], ["W", 8.403, 7.249, 19.744], ["W", 1.943, 2.973, 20.005], ["W", 5.822, 6.507, 20.266], ["W", 7.117, 2.223, 20.532], ["W", 3.235, 5.755, 20.791], ["W", 4.528, 1.474, 21.059], ["W", 8.408, 5.006, 21.322], ["W", 1.942, 0.723, 21.588], ["W", 5.82, 4.255, 21.844], ["W", 9.703, 7.79, 22.11]], "upper_crystal": {"fills_the_heights_above_A": 22.235, "vectors_A": [[-7.7624, 0.0, 0.0], [-2.5875, -7.8161, 0.0], [3.8812, 3.5333, 0.2623]], "atoms_A": [["W", 0.647, 0.187, 19.219]]}}, "notes_on_the_results": {"doubts": ["In the transmission's longer slab r²SCAN leaves a force of 0.11 eV/Å on a relaxed atom."]}, "run_times": ["r²SCAN relaxation between two leads, in our DFT code (124 atoms): 18 s on one H100.", "r²SCAN transmission in our DFT code (184 atoms): 239 s on one H100.", "PBEsol transmission in our DFT code (184 atoms): 268 s on one H100.", "LAK transmission in our DFT code (184 atoms): 271 s on one H100.", "PBEsol+SOC transmission in our DFT code (184 atoms): 1,702 s on one H100."]}